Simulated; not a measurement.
{"reaction": "SiH3(OtBu) → SiH2 + tBuOH", "what": "Reductive elimination of H–OtBu from (tert-butoxy)silane, in the gas", "ligands": {"OtBu": "tert-butoxo"}, "about": "Each species is calculated as one uncharged molecule in vacuum, in its lowest form found, whatever its form in a real solid, liquid or vapour. Molecules are chosen to fill series, and some have never been made.", "series": ["Reductive elimination of H–OtBu from MH3(OtBu), in the gas", "Reductive elimination of H–X from SiH3X, in the gas"], "method": {"program": "Our DFT code, in Gaussian basis sets, with all electrons and scalar relativity (X2C).", "structures": "Shapes, conformers and spins were searched with the learned potential OrbMol-v2. The lowest few of each spin were then relaxed in PBE0-D3(BJ), which also gave the harmonic vibrations. That used x2c-TZVPPall on C and H, and the energies' basis on other atoms.", "energies": "Single points on those structures, each with a search for lower electronic states, in x2c-TZVPPall (quadruple zeta from K on) with added diffuse functions, and with no counterpoise correction. Open shells are unrestricted, and so is a singlet where that lowers it. Each species has the spin that is lowest in ωB97M-V, which is the main method. ωB97M(2) is a double hybrid.", "CCSD(T)": "On restricted Hartree–Fock orbitals, in x2c-TZVPPall, plus MP2's change on going to x2c-QZVPPall with added diffuse functions. Hf to Hg instead have cc-pwCVTZ-PP and cc-pwCVQZ-PP, with core potentials. The valence is correlated, with any shells just under it, and the rest is frozen. It isn't extrapolated to a complete basis.", "ωB97M-V in PySCF": "A repeat in a second code, PySCF, on the same structures, in def2-TZVPPD, which has core potentials beyond Kr and otherwise no relativity.", "thermal_terms": "An ideal gas at 1 bar, of rigid rotors with PBE0-D3(BJ)'s unscaled harmonic vibrations. The entropy of modes under about 100 cm⁻¹ is damped by Grimme's formula. Only one conformer counts, so entropies and free energies of floppy molecules are rough. All the methods share these terms, and the spin–orbit shift.", "charges_and_bond_orders": "Intrinsic charges and spin populations come from our DFT code's own form of intrinsic atomic orbitals, and bond orders are Wiberg–Mayer indices in similar orbitals.", "spin_orbit_coupling": "Only degenerate radicals' first-order lowering is counted, from their PBE0 orbitals, or for a free atom from our DFT code's built-in PBE atom."}, "check_against_measurements": "This reaction counts as unchecked, as the check had too few cases like it. On 16 measured enthalpies of reductive elimination (of H2, CH4, SiH4 or a halogen, mostly from groups 13 and 14), ωB97M-V is off by a mean of 11 kJ/mol (3.7%), and passes the marks that were set beforehand.", "check_of_the_search": "Of 139 random reactions that were searched again, with 2.5 times the effort and other random starts, 0 of 263 species and 2 of 32 saddles came out over 4 kJ/mol lower. The largest fall in a barrier was 41 kJ/mol (13%). The reaction enthalpies moved by a mean of 0.1 kJ/mol (0.04%). That leaves out 1 whose repeat hadn't ended.", "products_less_reactants": {"enthalpy_at_298_K_kJ_per_mol": {"ωB97M-V": 306.3, "PBE0-D3(BJ)": 314.2, "r²SCAN-D4": 328.0, "ωB97M(2)": 311.1, "CCSD(T)": 309.5, "ωB97M-V in PySCF": 307.6}, "agreement": "The 6 values agree on its sign. They span 22 kJ/mol, or 7% of ωB97M-V's.", "its_parts_kJ_per_mol": {"ωB97M-V electronic energy": 312.0, "spin–orbit shift": 0.0, "PBE0-D3(BJ) zero-point energy": -10.3, "heating to 298 K": 4.6}, "PBE0-D3(BJ)_entropy_at_298_K_J_per_mol_K": 154, "ωB97M-V_Gibbs_energy_at_1_bar_kJ_per_mol": {"298 K": 260, "500 K": 228, "700 K": 196}, "D3(BJ)_dispersion's_part_of_PBE0's_value_kJ_per_mol": 9.7}, "barrier": {"path": "One step, in the reactant's spin, in which a hydrogen moves from the centre to the ligand, which leaves. No other mechanism was searched, and one may be faster.", "search": "It's the lowest found in 24 tries with the learned potential OrbMol-v2, refined in PBE0-D3(BJ). Only the potential's own saddle, which lies close by, was followed downhill to both sides.", "check_against_measurements": "This reaction counts as unchecked, as the check had too few cases like it. A check on 9 measured activation energies (of β-hydride elimination from alkyls of B, Al and Ga, and of the decay of SiH4, Si2H6 and GeH4) missed its marks, as only 5 gave a saddle in PBE0. With ωB97M-V added for such saddles, 9 of the same cases give one, and ωB97M-V is off by a mean of 10 kJ/mol (6.3%), and most on Si2H6, whose saddle lies under its products. Its changes between like molecules are 83% off, and too few are clear for a verdict.", "from_the_separate_reactants_to_the_saddle_without_tunnelling": {"enthalpy_at_298_K_kJ_per_mol": {"ωB97M-V": 312.4, "PBE0-D3(BJ)": 300.2, "r²SCAN-D4": 297.3, "ωB97M(2)": 316.8, "CCSD(T)": 316.8, "ωB97M-V in PySCF": 312.9}, "agreement": "The 6 values agree on its sign. They span 20 kJ/mol, or 6% of ωB97M-V's.", "its_parts_kJ_per_mol": {"ωB97M-V electronic energy": 323.3, "spin–orbit shift": 0.0, "PBE0-D3(BJ) zero-point energy": -11.0, "heating to 298 K": 0.1}, "PBE0-D3(BJ)_entropy_at_298_K_J_per_mol_K": 0, "ωB97M-V_Gibbs_energy_at_1_bar_kJ_per_mol": {"298 K": 312, "500 K": 312, "700 K": 311}, "D3(BJ)_dispersion's_part_of_PBE0's_value_kJ_per_mol": -0.5}, "saddle_in_PBE0-D3(BJ)": {"imaginary_wavenumber_cm⁻¹": 1579, "breaking": [{"bond": "Si–H", "length_Å": 1.647, "order": 0.56}, {"bond": "Si–O", "length_Å": 1.828, "order": 0.72}], "forming": [{"bond": "O–H", "length_Å": 1.242, "order": 0.36}], "moving_hydrogen's_intrinsic_charge_e": 0.24, "centre's_intrinsic_charge_e": 0.35, "atoms_Å": "Si 0.000 0.000 0.000; H -1.054 0.973 -0.810; H -0.510 -0.623 1.268; H 1.477 0.080 0.255; C -2.542 1.777 1.519; C -1.233 2.456 1.159; C -0.256 2.431 2.315; C -1.463 3.861 0.644; O -0.595 1.727 0.063; H -2.371 0.751 1.848; H -3.033 2.317 2.330; H -3.218 1.764 0.662; H -0.029 1.403 2.607; H -0.682 2.939 3.181; H 0.675 2.931 2.042; H -0.517 4.319 0.351; H -1.924 4.479 1.417; H -2.124 3.848 -0.224"}}, "rates": {"method": "Transition-state theory for this one path, with no tunnelling or recrossing. It's capped where the step or its reverse would outrun the collisions of hard spheres 5 Å across. It's the forward rate alone, in the high-pressure limit, so a small molecule at a reactor's pressure can be far slower, and a surface far faster. The rates aren't checked against measurements, and an error of 10 kJ/mol changes one 8-fold at 300 °C. The methods share their entropies, whose error can be tenfold too, and isn't in the spread.", "200 °C": {"log10_of_the_rate_per_s": {"ωB97M-V": -21.4, "PBE0-D3(BJ)": -20.1, "r²SCAN-D4": -19.8, "ωB97M(2)": -21.9, "CCSD(T)": -21.9}, "spread_across_methods_in_powers_of_ten": 2.2, "in_ωB97M-V": {"set_by": "the saddle", "ΔH_kJ_per_mol": 312, "log10_of_the_prefactor_of_exp(−ΔH/RT)_per_s": 13.1}}, "300 °C": {"log10_of_the_rate_per_s": {"ωB97M-V": -15.3, "PBE0-D3(BJ)": -14.2, "r²SCAN-D4": -13.9, "ωB97M(2)": -15.7, "CCSD(T)": -15.7}, "spread_across_methods_in_powers_of_ten": 1.8, "in_ωB97M-V": {"set_by": "the saddle", "ΔH_kJ_per_mol": 312, "log10_of_the_prefactor_of_exp(−ΔH/RT)_per_s": 13.2}}, "400 °C": {"log10_of_the_rate_per_s": {"ωB97M-V": -11.0, "PBE0-D3(BJ)": -10.0, "r²SCAN-D4": -9.8, "ωB97M(2)": -11.3, "CCSD(T)": -11.3}, "spread_across_methods_in_powers_of_ten": 1.5, "in_ωB97M-V": {"set_by": "the saddle", "ΔH_kJ_per_mol": 312, "log10_of_the_prefactor_of_exp(−ΔH/RT)_per_s": 13.2}}}, "species": [{"species": "SiH3(OtBu)", "name": "(tert-butoxy)silane", "formula": "C4H12OSi", "spin": "singlet", "starts_relaxed": {"by the learned potential": 24, "by DFT, until clearly higher": 2}, "in_PBE0-D3(BJ)": {"bonds_to_the_centre": [{"ligand": "H", "count": 3, "distances_Å": {"Si–H": 1.488}, "bond_order": 0.91, "relaxed_force_constant_N_per_m": 277, "ligand's_intrinsic_charge_e": -0.16}, {"ligand": "OtBu", "count": 1, "distances_Å": {"Si–O": 1.638}, "bond_order": 0.81, "relaxed_force_constant_N_per_m": 469, "ligand's_intrinsic_charge_e": -0.43}], "angles_degrees": {"H–Si–H": [108, 109, 110], "H–Si–O": [106, 112]}, "centre's_charge_e": {"intrinsic": 0.89, "Bader": 2.87}, "dipole_moment_D": 1.45, "highest_filled_level_eV": -7.96, "orbital_gap_eV": 7.73, "zero_point_energy_kJ_per_mol": 397.0, "entropy_at_298_K_J_per_mol_K": 377, "strongest_harmonic_infrared_bands_[cm⁻¹,km/mol]": [[978, 245], [1071, 185], [1227, 117], [2191, 127], [2244, 114]], "atoms_Å": "Si 0.000 0.000 0.000; H -1.201 -0.653 -0.587; H 0.344 -0.734 1.250; H 1.126 -0.093 -0.956; C -2.370 1.512 1.396; C -1.035 2.229 1.266; C -0.278 2.203 2.585; C -1.241 3.657 0.795; O -0.230 1.600 0.263; H -2.235 0.482 1.737; H -3.005 2.020 2.124; H -2.891 1.494 0.438; H -0.106 1.177 2.915; H -0.842 2.720 3.363; H 0.689 2.696 2.472; H -0.277 4.151 0.664; H -1.827 4.223 1.522; H -1.765 3.668 -0.161"}}, {"species": "SiH2", "name": "silylene", "formula": "H2Si", "spin": "singlet", "spins_tried": ["singlet", "triplet"], "starts_relaxed": {"by the learned potential": 14, "by DFT, until clearly higher": 6}, "in_PBE0-D3(BJ)": {"bonds_to_the_centre": [{"ligand": "H", "count": 2, "distances_Å": {"Si–H": 1.525}, "bond_order": 0.98, "relaxed_force_constant_N_per_m": 239, "ligand's_intrinsic_charge_e": -0.12}], "angles_degrees": {"H–Si–H": [91]}, "centre's_charge_e": {"intrinsic": 0.23, "Bader": 1.36}, "dipole_moment_D": 0.16, "highest_filled_level_eV": -6.89, "orbital_gap_eV": 3.77, "zero_point_energy_kJ_per_mol": 30.5, "entropy_at_298_K_J_per_mol_K": 208, "strongest_harmonic_infrared_bands_[cm⁻¹,km/mol]": [[1009, 74], [2042, 479]], "atoms_Å": "Si 0.000 0.000 0.000; H -1.239 -0.856 0.246; H 0.580 -1.053 -0.939"}}, {"species": "tBuOH", "name": "tert-butanol", "formula": "C4H10O", "smiles": "CC(C)(C)O", "spin": "singlet"}], "run_times": ["search over shapes, conformers and spins, with the learned potential OrbMol-v2, 3 runs (3 to 18 atoms): 11 to 64 s each on 4 vCPUs (AMD EPYC).", "PBE0-D3(BJ) relaxations and vibrations, in our DFT code (18 atoms): 64 s on 8 vCPUs (AMD EPYC).", "single points in four functionals, with PBE0's charges and bond orders, in our DFT code, 2 runs (18 atoms): 51 to 92 s each on 8 vCPUs (AMD EPYC).", "PBE0-D3(BJ) relaxations and vibrations, in our DFT code, 2 runs (3 to 15 atoms): 23 to 30 s each on 4 vCPUs (AMD EPYC, Intel Xeon).", "single points in four functionals, with PBE0's charges and bond orders, in our DFT code, 2 runs (3 to 15 atoms): 11 to 38 s each on 4 vCPUs (AMD EPYC).", "CCSD(T) in a triple-zeta basis, and MP2 in a quadruple-zeta one, in our DFT code, 3 runs (15 to 18 atoms): 28 to 169 s each on 16 vCPUs (AMD EPYC).", "CCSD(T) in a triple-zeta basis, and MP2 in a quadruple-zeta one, in our DFT code (3 atoms): 5 s on 4 vCPUs (AMD EPYC).", "search for the saddle point, with the learned potential OrbMol-v2 (18 atoms): 189 s on 4 vCPUs (AMD EPYC).", "PBE0-D3(BJ) saddle search and vibrations, in our DFT code (18 atoms): 55 s on 8 vCPUs (AMD EPYC)."]}